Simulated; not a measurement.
{"formula": "CaLaSb4", "space_group": "Cmmm", "property": "relaxed structure and formation energy", "method": {"name": "r²SCAN+rVV10", "program": "dft"}, "notes": ["A learned potential took the relaxation's first steps, and DFT finished it. No distortion of lower symmetry was looked for, except any that an order of spins or orbitals brings, so the crystal may be unstable against one.", "The values with spin–orbit coupling rest on a further run, with no atom moved. All the others leave it out.", "The hull is built from a list of measured and predicted phases of these elements, in the same method. Most of those were relaxed by a learned potential and then loosely by DFT, which in a few left the potential's cell as it was.", "The states at the Fermi level are averaged over about 0.1 eV.", "The formation energy is relative to fcc Ca, double hcp La and rhombohedral Sb.", "Our list of phases has no other structure of this formula, so none was compared."], "values": {"formation_energy_eV_per_atom": -0.78, "energy_above_hull_meV_per_atom": 107, "cohesive_energy_eV_per_atom": 3.72, "band_gap_eV": 0.0, "states_at_fermi_level_per_eV_per_atom": 0.31, "unenhanced_sommerfeld_coefficient_mJ_per_K2_per_mol_of_atoms": 0.72, "density_g_per_cm3": 5.64, "volume_Å3_per_atom": 32.71, "magnetic_order": "none", "formation_energy_with_spin_orbit_eV_per_atom": -0.782, "band_gap_with_spin_orbit_eV": 0.0, "states_at_fermi_level_with_spin_orbit_per_eV_per_atom": 0.31, "dimensions_of_bonding": 3, "is_polar": false, "nearest_neighbours_Å": {"Sb–Sb": 3.06, "Ca–Sb": 3.27, "La–Sb": 3.34}, "neighbours": {"Ca": "8 Sb at 3.27 Å", "La": "8 Sb at 3.34 Å", "Sb": "4 Sb (1 at 3.06, 2 at 3.17 and 1 at 3.35 Å), 2 Ca at 3.27 Å and 2 La at 3.34 Å"}, "lowest_mixture_of_other_formulas": [{"formula": "CaSb2", "space_group": "P2_1/m", "share_of_atoms": 0.5, "formation_energy_eV_per_atom": -0.73, "structure_is_from": "the Materials Project"}, {"formula": "LaSb2", "space_group": "Cmce", "share_of_atoms": 0.5, "formation_energy_eV_per_atom": -1.043, "structure_is_from": "the Materials Project"}], "energy_above_that_mixture_meV_per_atom": 107}, "structure": {"cell": {"a": 6.339, "b": 9.657, "c": 6.412}, "sites": [["Ca", "2a", 0, 0, 0], ["La", "2c", 0.5, 0, 0.5], ["Sb", "8m", 0.25, 0.25, 0.239]], "relaxed_in": "r²SCAN+rVV10", "before_relaxation": {"source": "a calculated one from the Alexandria database", "space_group": "Cmmm", "cell": {"a": 6.298, "b": 9.809, "c": 6.544}, "sites": [["Ca", "2a", 0, 0, 0], ["La", "2c", 0.5, 0, 0.5], ["Sb", "8m", 0.25, 0.25, 0.2435]]}}, "notes_on_the_results": {"notes": ["No moments survive from a start with parallel spins."], "on_the_method": {"known_error": "On compounds with a large volume per atom in our tests, it missed measured formation enthalpies by 0.06 eV per atom and volumes by 1.7% on average. Its competing phases and elements may have used any of our builds. Put on one zero, their energies agreed within 0.13 meV per atom in nine of ten, but about one magnetic run in fifty ended in another state."}}, "run_times": {"relaxation_and_ground_state": ["The learned potential PET-MAD, first guess at the structure, which DFT may not use (6 atoms): 20 s on 4 vCPUs (AMD EPYC).", "r²SCAN+rVV10 single point, 4 runs (6 atoms): from 10 s (48 k-points, spin-polarised) to 18 s (480 k-points) on 4 vCPUs (AMD EPYC), summing to 51 s.", "r²SCAN+rVV10 relaxation, 2 runs (6 atoms, 4 steps): 7 s (192 k-points) and 11 s (480 k-points) on 16 vCPUs (AMD EPYC).", "r²SCAN+rVV10 single point with band energies (6 atoms, 216 k-points, bands at 210 k-points): 9 s on 16 vCPUs (AMD EPYC).", "r²SCAN+rVV10 single point with density of states (6 atoms, 90 k-points, 720-point k-mesh for the density of states): 24 s on 4 vCPUs (AMD EPYC).", "r²SCAN+rVV10+SOC single point with density of states (6 atoms, 90 k-points, 720-point k-mesh for the density of states): 24 s on 16 vCPUs (AMD EPYC).", "Together these used 20 vCPU-minutes."]}}